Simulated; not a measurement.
{"formula": "MgCuP", "space_group": "Pnma", "property": "point defect", "of": {"defect": "interstitial H"}, "method": {"name": "r²SCAN supercell at one k-point, searched from several starting structures in PBEsol, corrected for its size, and set against HSE06's band edges", "program": "VASP 6.6.1, with our DFT code for the band edges and the permittivity, and pydefect 0.10.1 for the correction", "known_error": "Hydrogen's levels were 0.07 eV from measured ones on average in eight semiconductors; formation energies were 0.5 eV off for Schottky and Frenkel pairs, nearly all in halides, and a like calculation of neutral oxygen vacancies was 0.8 eV off."}, "notes": ["Charges from +1 to −1 were calculated, in a supercell of 48 atoms whose images lie 9.6 Å apart. There, at one mean-value k-point, away from Γ, VASP relaxed eleven defect structures with PBEsol, and then, with r²SCAN, the best at each charge that the defect held. A relaxation stops, often at its first step in the second functional, once it is predicted to gain under 4 meV more in the first or 8 meV in the second, and that gain is counted. One that runs out of steps may have up to 50 meV left. The size correction (after Kumagai and Oba) uses a static permittivity of 20 to 23 by axis.", "Aligned by the mean electrostatic potential, HSE06's valence-band top lies 0.41 eV below r²SCAN's, and its conduction-band bottom 0.12 eV below r²SCAN's, whose gap is 0.21 eV with the supercell's settings. Unless it is said below, a deep level stays put while those edges move, so its depth changes by that edge's shift.", "H₂ is taken as no richer than at 1000 K and 1 bar, and all else is at 0 K.", "Only its likeliest places were calculated, so a lower one may have been missed. Only the nearest neighbours are listed, so longer bonds may be left out."], "caution": "The crystal's structure or ground state is in some doubt; see the notes after the results.", "values": {"host_band_gap_eV": 0.49, "stable_charges": [1, 0], "transition_levels": [{"charges": "+1/0", "above_valence_band_eV": 0.48, "below_conduction_band_eV": 0.01, "kind": "shallow donor"}], "formation_energy_with_fermi_level_at_valence_band_top_eV": {"+1": 1.7, "0": 2.19, "-1": 2.8}, "formation_energy_with_fermi_level_in_mid_gap_eV": 1.95, "growth_for_these_energies": {"favours_the_defect": "most", "chemical_potentials_from_elements_at_0_K_eV": {"H": -0.71}, "in_equilibrium_with": ["H₂ gas at 1000 K and 1 bar"]}}, "structure": {"cell": {"a": 6.494, "b": 3.824, "c": 7.089}, "sites": [["Mg", "4c", 0.0311, 0.25, 0.1802], ["Cu", "4c", 0.1253, 0.25, 0.5615], ["P", "4c", 0.2537, 0.25, 0.8785]], "relaxed_in": "r²SCAN", "starting_structure": "a calculated one from the Materials Project"}, "ground_state": {"method": "r²SCAN", "program": "our DFT code", "energy_above_hull_meV_per_atom": 0, "magnetic_order": "none"}, "notes_on_the_results": {"notes": ["The level (+1/0) is shallow: no deeper state of its electron was found by a search that began in PBEsol, and a hydrogen-like model with a calculated band mass of 0.34 free-electron masses binds it by under 0.01 eV. No negative state was found to be stable in the gap (though the crossing (+1/−1) lies only 0.05 eV inside the conduction band).", "At a charge of +1, it has 1 P at 1.49 Å.", "At a charge of −1 it or the atoms near it can rearrange, but the best such structure that was found misses being stable by 0.12 eV where it comes nearest: it has 1 Cu at 1.64 Å and 2 Mg at 1.81 to 1.91 Å.", "The remaining notes are on the crystal's structure and ground state.", "In r²SCAN, a gap as narrow as this crystal's is often half the real one, or less."]}, "run_times": {"this_property": ["Our DFT code, r²SCAN single point (12 atoms, 54 k-points): 8 s on 4 vCPUs (AMD EPYC).", "Our DFT code, HSE06 single point with band energies (12 atoms, 108 k-points, bands at 3 k-points): 89 s on 16 vCPUs (AMD EPYC).", "Our DFT code, r²SCAN single point with band energies (12 atoms, 108 k-points, bands at 4 k-points): 9 s on 4 vCPUs (AMD EPYC).", "Our DFT code, r²SCAN DFPT Γ-point phonons, permittivity and Born charges with their ground state (12 atoms, 128 k-points, 432-point k-mesh for the density and further k-points of its own for the field's response): 1.9 min on 16 vCPUs (AMD EPYC).", "pydefect, finite-size charge corrections, 11 runs: 2 to 3 s each on 4 vCPUs (AMD EPYC), summing to 31 s.", "Its runs, timed or not, include those on the perfect crystal, and any on an element, but not those behind its hull of competing phases."]}}